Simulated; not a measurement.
{"formula": "KAgZrF6", "space_group": "P312", "property": "band gap", "method": {"name": "HSE06, without phonons or spin–orbit coupling, but for the values that name the coupling", "program": "dft"}, "values": {"band_gap_eV": 5.41, "gap_type": "indirect, but nearly direct", "valence_top_at": "A", "conduction_bottom_at": "Γ", "least_direct_gap_eV": 5.44, "least_direct_gap_at": "Γ", "band_gap_with_spin_orbit_eV": 5.31}, "structure": {"cell": {"a": 6.058, "c": 5.215}, "sites": [["K", "1a", 0, 0, 0], ["Ag", "1d", "1/3", "2/3", 0.5], ["Zr", "1f", "2/3", "1/3", 0.5], ["F", "6l", 0.3923, 0.0544, 0.7163]], "relaxed_in": "r²SCAN", "starting_structure": "a calculated one from the Alexandria database"}, "ground_state": {"method": "r²SCAN", "program": "dft", "energy_above_hull_meV_per_atom": 58, "band_gap_eV": 3.87, "magnetic_order": "none"}, "notes_on_the_results": {"notes": ["The gap with spin–orbit coupling is HSE06's, less the 0.10 eV that the coupling takes from the gap in r²SCAN on this structure."], "on_the_method": {"known_error": "In our tests on ten ionic halides to which it gave 4 to 6 eV, HSE06 was 1.1 to 2.6 eV narrower than the measured band gap."}}, "run_times": {"this_property": ["HSE06 single point with band energies (9 atoms, 36 k-points, bands at 2 k-points): 18 s on 16 vCPUs (Intel Xeon).", "r²SCAN+SOC single point with band energies (9 atoms, 80 k-points, with a search for the band edges over many further k-points): 21 s on 16 vCPUs (Intel Xeon).", "Together these used 10 vCPU-minutes.", "Of these, the runs added for a study of the band edges with spin–orbit coupling (methods run: r²SCAN+SOC) used 5.6 vCPU-minutes.", "A calculation may also rest on runs that weren't added for it."]}}